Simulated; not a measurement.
{"formula": "YNiBi", "space_group": "F-43m", "property": "Seebeck coefficient against doping and temperature", "of": {"carriers": "holes"}, "method": {"name": "Boltzmann equation at a constant relaxation time, on r²SCAN's bands with spin–orbit coupling", "program": "The DFT code and BoltzTraP2 26.3.1", "known_error": "In our tests on 18 doped crystals with gaps under 1 eV in r²SCAN, it missed 76 measured coefficients by 24 μV/K in the median, and nine in ten by under 100."}, "notes": ["BoltzTraP2 interpolated the bands from 180 k-points that symmetry leaves distinct, and misses further points near the edges by about 1 meV.", "Each mass is that of one parabolic band with as many holes and the same conductivity or Seebeck coefficient. Those are of the holes alone, and count the undoped crystal's own among them.", "While one sign of carrier conducts, the coefficient depends on how the relaxation time changes with energy, and not on its length. The second set of values has scattering in proportion to the density of states, which in doped crystals missed measurements by more, nearly always falling short, and sometimes had the wrong sign.", "The highest power factor is sought among the dopings of 10¹⁷ to 10²¹ per cm³ that give the coefficient the carriers' own sign, and leave the Fermi level within 0.5 eV of the gap.", "Doping only moves the Fermi level in the static crystal's bands, which is crude at 10²¹ per cm³. Phonon drag and polarons are left out, and whether the crystal can be so doped or so heated isn't calculated.", "The remaining notes are on the crystal's structure and ground state.", "The ground state's two gaps alone don't show whether spin–orbit coupling has inverted the bands.", "Without spin–orbit coupling, the gap in r²SCAN of a compound of Pb, Bi or Po can be far wider than the real one, as it is in PbTe and Bi₂Te₃."], "caution": "Some of these results are doubtful; see the notes after them.", "structure": {"cell": {"a": 6.449}, "sites": [["Y", "4a", 0, 0, 0], ["Ni", "4c", 0.25, 0.25, 0.25], ["Bi", "4b", 0.5, 0.5, 0.5]], "relaxed_in": "r²SCAN", "starting_structure": "a calculated one from the Materials Project"}, "values": {"net_doping_per_cm3": [1e+18, 1e+19, 1e+20, 1e+21], "seebeck_coefficient_microvolt_per_K": {"300 K": [298, 240, 87, 26], "600 K": [26, 113, 149, 52], "900 K": [-9, 16, 141, 79]}, "seebeck_coefficient_with_scattering_by_density_of_states_microvolt_per_K": {"300 K": [342, 188, 52, 0], "600 K": [192, 194, 99, 4], "900 K": [128, 132, 118, 12]}, "conductivity_over_relaxation_time_1e18_per_ohm_m_s": {"300 K": [0.1, 0.72, 6.7, 45], "600 K": [1.3, 1.5, 6.4, 44], "900 K": [4.4, 4.4, 7.0, 42]}, "undoped_seebeck_coefficient_microvolt_per_K": {"300 K": 85, "600 K": 13, "900 K": -12}, "undoped_seebeck_coefficient_with_scattering_by_density_of_states_microvolt_per_K": {"300 K": 358, "600 K": 190, "900 K": 128}, "undoped_conductivity_over_relaxation_time_1e18_per_ohm_m_s": {"300 K": 0.064, "600 K": 1.3, "900 K": 4.4}, "undoped_carriers_of_each_sign_per_cm3": {"300 K": 5.8e+17, "600 K": 1.2e+19, "900 K": 4.3e+19}, "fermi_level_below_the_valence_band_top_eV": {"300 K": [-0.06, 0.0, 0.11, 0.43], "600 K": [-0.05, -0.03, 0.09, 0.41], "900 K": [-0.03, -0.02, 0.06, 0.39]}, "conductivity_mass_in_electron_masses": {"300 K": [0.39, 0.39, 0.42, 0.62], "600 K": [0.42, 0.43, 0.45, 0.64], "900 K": [0.47, 0.47, 0.49, 0.67]}, "seebeck_mass_in_electron_masses": {"300 K": [0.63, 0.63, 0.66, 0.86], "600 K": [0.66, 0.66, 0.68, 0.88], "900 K": [0.71, 0.71, 0.73, 0.92]}, "highest_power_factor_over_relaxation_time_1e10_W_per_m_K2_s": {"300 K": 5.5, "600 K": 15, "900 K": 27}, "doping_at_that_power_factor_per_cm3": {"300 K": 5e+19, "600 K": 2e+20, "900 K": 5e+20}, "seebeck_coefficient_at_that_power_factor_microvolt_per_K": {"300 K": 128, "600 K": 120, "900 K": 102}, "gap_of_these_bands_eV": 0.22}, "ground_state": {"method": "r²SCAN", "program": "dft", "energy_above_hull_meV_per_atom": 0, "magnetic_order": "none"}, "notes_on_the_results": {"notes": ["The undoped crystal's own electrons and holes change the coefficient by 10 μV/K or more up to 10¹⁸ per cm³ at 300 K, up to 10¹⁹ at 600 K and up to 10²⁰ at 900 K, and the second set's often at heavier doping and lower temperature too. Those values, of which some even have their sign reversed, hang on the gap, and on giving electrons and holes the same relaxation time. HSE06 gives these bands a gap of 0.17 eV.", "The bands have a gap of 0.22 eV, against a gap of 0.31 eV without spin–orbit coupling.", "Within 0.3 eV of their top, the valence bands have maxima at Γ (one valley, shared by 2 bands).", "The undoped values hang on the gap, and the coefficient above all on the assumption that electrons and holes have the same relaxation time. At 900 K the two sets disagree even in its sign, so the bands alone don't settle it."]}, "run_times": {"this_property": ["r²SCAN+SOC single point with band energies, 4 runs (3 atoms, 7×7×7 k-mesh): from 12 s (bands at 23 k-points) to 27 s (bands at 83 k-points) on 4 vCPUs (Intel Xeon), summing to 80 s.", "BoltzTraP2, band interpolation and Boltzmann transport (3 atoms, 10 bands, 180 irreducible k-points): 19 s on 4 vCPUs (AMD EPYC).", "BoltzTraP2, band interpolation and search for valleys (3 atoms, 10 bands, 180 irreducible k-points): 13 s on 4 vCPUs (AMD EPYC).", "Together these used 7.5 vCPU-minutes."]}}